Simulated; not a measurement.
{"formula": "K2CdPb", "space_group": "Cmcm", "property": "relaxed structure and formation energy", "method": {"name": "r²SCAN", "program": "our DFT code", "known_error": "On alloys and other crystals with few anions or none in our tests, it missed measured formation enthalpies by 0.05 eV per atom and volumes by 1.5% on average. Its competing phases and elements may have used one too. Put on one zero, their energies agreed within 0.13 meV per atom in nine of ten, but about one magnetic run in fifty ended in another state."}, "notes": ["A learned potential took the relaxation's first steps, and DFT finished it. No distortion of lower symmetry was looked for, except any that an order of spins or orbitals brings, so the crystal may be unstable against one.", "The values with spin–orbit coupling rest on a further run, with no atom moved. All the others leave it out. In our tests on six compounds, our DFT code and VASP differed by 0.01 eV per atom on average in the coupling's effect on the formation energy.", "The hull is built from a list of measured and predicted phases of these elements, in the same method. Most of those were relaxed by a learned potential and then loosely by DFT, which in a few left the potential's cell as it was.", "Without spin–orbit coupling, which lowers free atoms of Tl, Pb, Bi and Po, the cohesive energy is too high.", "The crystal's relaxation began in space group Ama2 with 8 atoms in the primitive cell, and ended within 0.03 Å of the higher symmetry of space group Cmcm.", "The formation energy is relative to bcc K, hcp Cd and fcc Pb.", "Its two gaps alone don't show whether spin–orbit coupling has inverted the bands.", "Without spin–orbit coupling, the gap in r²SCAN of a compound of Pb, Bi or Po can be far wider than the real one, as it is in PbTe and Bi₂Te₃."], "caution": "Some of these results are doubtful; see the notes after them.", "values": {"formation_energy_eV_per_atom": -0.276, "energy_above_hull_meV_per_atom": 0, "cohesive_energy_eV_per_atom": 1.67, "band_gap_eV": 0.12, "gap_is_direct": false, "least_direct_gap_eV": 0.34, "density_g_per_cm3": 4.26, "volume_Å3_per_atom": 38.76, "magnetic_order": "none", "formation_energy_with_spin_orbit_eV_per_atom": -0.292, "band_gap_with_spin_orbit_eV": 0.24, "least_direct_gap_with_spin_orbit_eV": 0.46, "dimensions_of_bonding": 3, "is_polar": false, "nearest_neighbours_Å": {"Cd–Pb": 2.86, "K–Pb": 3.76}, "neighbours": {"K": "4 Pb (2 at 3.76 and 2 at 3.84 Å), 7 K (5 at 3.83 to 4.12 and 2 at 4.64 Å) and 4 Cd (2 at 3.96 and 2 at 4.15 Å)", "Cd": "2 Pb at 2.86 Å (180° apart), 2 Cd at 3.25 Å and 8 K (4 at 3.96 and 4 at 4.15 Å)", "Pb": "2 Cd at 2.86 Å (69° apart) and 8 K (4 at 3.76 and 4 at 3.84 Å)"}, "lowest_mixture_of_other_formulas": [{"formula": "K6CdPb2", "space_group": "C2/m", "share_of_atoms": 0.479, "formation_energy_eV_per_atom": -0.221, "structure_is_from": "Alexandria"}, {"formula": "KPb", "space_group": "I4_1/acd", "share_of_atoms": 0.287, "formation_energy_eV_per_atom": -0.368, "structure_is_from": "the Materials Project"}, {"formula": "K3Cd16", "space_group": "P4/nnc", "share_of_atoms": 0.234, "formation_energy_eV_per_atom": -0.122, "structure_is_from": "the Materials Project"}], "energy_above_that_mixture_meV_per_atom": -36}, "measured": ["Measured at an unlisted temperature, in space group Ama2: a = 6.458 Å, b = 8.602 Å and c = 10.955 Å (Zeitschrift für Naturforschung B 34, 541, 1979; COD 7221225). The relaxed volume is 1.9% larger. The relaxed crystal is more symmetric than the measured one: its cell's shape differs by strains of up to 0.1%, and its atoms are displaced by up to 0.10 Å.", "Measured on K2CdPb (Ama2): volume 38.04 Å³/atom (diffraction)."], "structure": {"cell": {"a": 11.027, "b": 8.646, "c": 6.504}, "sites": [["K", "8g", 0.1736, 0.354, 0.25], ["Cd", "4a", 0, 0, 0], ["Pb", "4c", 0, 0.7285, 0.25]], "relaxed_in": "r²SCAN", "before_relaxation": {"source": "a measured one from the Crystallography Open Database", "space_group": "Ama2", "cell": {"a": 6.458, "b": 8.602, "c": 10.955}, "sites": [["K", "4b", 0.25, 0.1339, 0], ["K", "4b", 0.25, 0.1533, 0.3472], ["Cd", "4a", 0, 0, 0.6699], ["Pb", "4b", 0.25, 0.2719, 0.6792]]}}, "notes_on_the_results": {"notes": ["With a gap as narrow as this crystal's, r²SCAN can put the wrong valley lowest, as it does in Ge.", "Learned potentials relaxed some other structures of this formula and put them higher, and DFT didn't calculate them. The nearest is in space group F-43m, and is estimated to lie about 95 meV per atom higher.", "The relaxed crystal is itself among the listed phases, one from the Materials Project, and the Materials Project or the COD lists a sample in its space group.", "No moments survive from a start with parallel spins.", "The band gap is indirect, from the zone-boundary point k = (1, 0, 0) to Γ. The least direct gap lies at the zone-boundary point k = (1, 0, 0). Here k is in the reciprocal axes of the conventional cell."]}, "run_times": {"relaxation_and_ground_state": ["Our DFT code, r²SCAN single point, 5 runs (8 atoms): from 6 s (36 k-points, light settings) to 16 s (36 k-points, spin-polarised) on 4 vCPUs (AMD EPYC), summing to 50 s.", "Our DFT code, r²SCAN relaxation (8 atoms, 72 k-points, 6 steps): 35 s on 4 vCPUs (AMD EPYC).", "Our DFT code, r²SCAN relaxation (8 atoms, 144 k-points, 5 steps): 10 s on 16 vCPUs (AMD EPYC).", "Our DFT code, r²SCAN single point with band energies (8 atoms, 105 k-points, bands at 76 k-points): 7 s on 16 vCPUs (AMD EPYC).", "Our DFT code, r²SCAN single point with band energies (8 atoms, 105 k-points, bands at 8 k-points): 6 s on 4 vCPUs (AMD EPYC).", "Our DFT code, r²SCAN+SOC single point with band energies, 2 runs (8 atoms, 36 k-points): 13 s (bands at 12 k-points) and 15 s (with a search for the band edges over many further k-points) on 16 vCPUs (AMD EPYC).", "Together these used 18 vCPU-minutes."]}}